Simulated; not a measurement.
{"formula": "Li3Ir2H9", "space_group": "P6_3/mmc", "property": "spin–orbit splittings at the band edges", "method": {"name": "r²SCAN with spin–orbit coupling", "program": "dft", "known_error": "In our tests on 11 semiconductors with no atom heavier than tellurium, r²SCAN's split-off energies were typically 5% under the measured ones (in Carrier and Wei, arXiv:cond-mat/0403409), while its gaps are usually too narrow, and its spin splittings have had only one test against measurement (Sakano et al., arXiv:1205.3005)."}, "notes": ["The bands, and so the gap, were made self-consistent with spin–orbit coupling, with no atom moved.", "The crystal has an inversion, which with time reversal keeps every level twofold, so no band's spins are split.", "The remaining notes are on the crystal's structure and ground state.", "The gap in r²SCAN is typically 20 to 30% too narrow, by our tests."], "values": {"r²SCAN_gap_without_the_coupling_eV": 2.04, "r²SCAN_gap_with_the_coupling_eV": 1.95, "valence_top_at": "M", "conduction_bottom_at": "M", "valence_spin_splitting_meV": 0, "valence_spin_splitting_coefficient_α_eV_Å": 0, "conduction_spin_splitting_meV": 0, "conduction_spin_splitting_coefficient_α_eV_Å": 0}, "structure": {"cell": {"a": 4.638, "c": 12.928}, "sites": [["Li", "2b", 0, 0, 0.25], ["Li", "4f", "1/3", "2/3", 0.0684], ["Ir", "4f", "1/3", "2/3", 0.6533], ["H", "6h", 0.4991, 0.9982, 0.25], ["H", "12k", 0.1827, 0.3654, 0.5723]], "relaxed_in": "r²SCAN", "starting_structure": "a calculated one from the Alexandria database"}, "ground_state": {"method": "r²SCAN", "program": "dft", "energy_above_hull_meV_per_atom": 31, "magnetic_order": "none"}, "notes_on_the_results": {"notes": ["Without the coupling, the valence edge at M has three levels within 223 meV. With it, the second pair of levels there lies 164 meV lower than the first, and the third 293 meV lower. The closest fit to one threefold level has a split-off energy of 149 meV. That doesn't count as a value, since without the coupling another level lies only 169 meV beyond them, and may be among those pairs.", "Without the coupling, the conduction edge isn't a threefold level that lies clear of the other bands, so it gets no split-off energy."]}, "run_times": {"this_property": ["r²SCAN+SOC single point with band energies (28 atoms, 50 k-points, with a search for the band edges over many further k-points): 9 s on 16 vCPUs (Intel Xeon)."]}}